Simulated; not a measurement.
{"formula": "LiInSn2Br6", "space_group": "R3", "property": "refractive index and optical absorption", "method": {"name": "r²SCAN+rVV10 by independent particles, moved to HSE06's gap, without excitons, local fields, phonons or spin–orbit coupling", "program": "dft", "known_error": "In our tests on 54 crystals with direct gaps over 1.2 eV, it missed the refractive index measured below the gap by 3% on average, while Abbe numbers were about a quarter too high, and absorption near the edge was often only half the measured."}, "notes": ["The onsets share the error of HSE06's gap. In our tests on 31 oxides and halides of Zn, Cd, Ga, In, Ge, Sn or Sb, HSE06's gap was nearly always narrower than the measured one, by 0.55 eV on average.", "If this is a halide perovskite, its gap with the coupling is far too narrow: in our tests by 0.5 eV with germanium, and in static cubic cells by 1.1 to 2.1 with tin and 1.5 with lead.", "The remaining notes are on the crystal's structure and ground state.", "The gap of a halide in r²SCAN+rVV10 is typically 25 to 35% too narrow, by our tests.", "With spin–orbit coupling a gap in r²SCAN+rVV10 is usually too narrow, so it needn't be nearer the real one than the gap without."], "caution": "Some of these results are doubtful; see the notes after them.", "values": {"refractive_index_at_long_wavelengths": 2.27, "electronic_permittivity": 5.16, "refractive_index_at_589_nm": 2.48, "refractive_index_at_589_nm_by_polarisation": {"across c": 2.46, "along c": 2.52}, "birefringence_at_long_wavelengths": 0.024, "birefringence_at_589_nm": 0.06, "abbe_number": null, "onset_of_direct_absorption_at_1_per_μm_eV": 2.47, "onset_above_band_gap_eV": 0.12, "onset_of_direct_absorption_at_10_per_μm_eV": 3.16, "direct_absorption_at_589_nm_per_μm": 0, "efficiency_of_an_ideal_solar_cell_0.5_μm_thick_by_direct_absorption_percent": 13.1}, "structure": {"cell": {"a": 7.286, "c": 21.149}, "sites": [["Li", "3a", 0, 0, 0], ["In", "3a", 0, 0, 0.4826], ["Sn", "3a", 0, 0, 0.1884], ["Sn", "3a", 0, 0, 0.6684], ["Br", "9b", 0.0295, 0.3224, 0.9227], ["Br", "9b", 0.0443, 0.7035, 0.742]], "relaxed_in": "r²SCAN+rVV10", "starting_structure": "a calculated one from the Alexandria database"}, "ground_state": {"method": "r²SCAN+rVV10", "program": "dft", "energy_above_hull_meV_per_atom": 69, "magnetic_order": "none"}, "notes_on_the_results": {"notes": ["Every transition is moved up by 0.34 eV, which makes the least direct gap 2.35 eV, as in HSE06. That is also its band gap.", "The transition across r²SCAN+rVV10's least direct gap, at Γ, is allowed: its Kane energy 2|p|²/m is 1.60 eV, as a mean over polarisations (0.00 across c and 4.8 along c).", "Some polarisation reaches 1 per μm at 2.37 eV, and at 2.52 eV all of them do, a spread of 0.14 eV. By axis, it is first reached at 2.52 eV across c and 2.37 eV along c.", "Up to 9 eV, the mean ε₂, smoothed by 0.1 eV, has peaks of 5.3 at 3.7 eV and 8.6 at 5.4 eV.", "The mean index rises by 0.2642 from 656 to 486 nm, for an Abbe number of 5.6, which doesn't count, since the crystal absorbs at or near those wavelengths.", "Sunlight (AM1.5G) offers 8.2 mA/cm² above the band gap of 2.35 eV, of which a film 500 nm thick on a mirror, with no reflection at its front, absorbs 7.0. With only the radiative loss of a perfect absorber with that gap, a film's efficiency would be 13.1%.", "Spin–orbit coupling, which is left out, narrows the least direct gap by 0.11 eV, and may move the onsets by as much."]}, "run_times": {"this_property": ["HSE06 single point with band energies (10 atoms, 50 k-points, bands at 2 k-points): 24 s on 16 vCPUs (Intel Xeon).", "r²SCAN+rVV10 single point with independent-particle optics (10 atoms, 4×4×4 k-mesh, 100 bands, k·p interpolation between the k-points): 47 s on 4 vCPUs (Intel Xeon).", "r²SCAN+rVV10 single point with independent-particle optics (10 atoms, 4×4×4 k-mesh, 1 k-point for the optics, 20 empty bands): 60 s on 4 vCPUs (Intel Xeon).", "Together these used 14 vCPU-minutes."]}}